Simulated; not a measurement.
{"formula": "Ti4Au2Zn5", "space_group": "P2/m", "property": "Bader charges", "method": {"name": "r²SCAN, with Bader's analysis of the density", "program": "our DFT code", "known_error": "In our tests on over 100 crystals, our DFT code's and VASP's mean charges of an element differed by 0.01 e in the median, and by about 0.3 e at most, in perchlorates, where our DFT code's match a calculation with all the electrons."}, "notes": ["A Bader charge is not an oxidation state: in a salt it's usually smaller, and in an alloy it also counts how the atoms share the space.", "Our own script averages the atoms' charges, and gives any maximum of the density on a bond between two like atoms of a non-metal or metalloid to those atoms.", "Electrons between the atoms, as in an electride, count as an atom's unless the density has a maximum there.", "The values leave out spin–orbit coupling.", "The remaining notes are on the crystal's structure and ground state.", "r²SCAN can give a metal moments that are too large, or that the real one lacks, and can choose the wrong order."], "values": {"mean_charges_e": {"Ti": 1.12, "Au": -1.15, "Zn": -0.44}, "mean_basin_volumes_Å3": {"Ti": 12.1, "Au": 21.3, "Zn": 17.0}}, "structure": {"cell": {"a": 6.776, "b": 2.842, "c": 9.174, "beta": 93.96}, "sites": [["Ti", "2m", 0.2033, 0, 0.548], ["Ti", "2m", 0.3536, 0, 0.0986], ["Au", "2n", 0.4415, 0.5, 0.3542], ["Zn", "1b", 0, 0.5, 0], ["Zn", "2n", 0.0623, 0.5, 0.2848], ["Zn", "2n", 0.2879, 0.5, 0.8347]], "relaxed_in": "r²SCAN", "starting_structure": "a calculated one from the Alexandria database"}, "ground_state": {"method": "r²SCAN", "program": "our DFT code", "energy_above_hull_meV_per_atom": 99, "magnetic_order": "ferrimagnetic"}, "notes_on_the_results": {"notes": ["The remaining notes are on the crystal's structure and ground state.", "Its opposed Ti moments are equal, as in an antiferromagnet, and it counts as ferrimagnetic only because no symmetry relates their sites."]}, "run_times": {"this_property": ["Our DFT code, r²SCAN single point with Bader charges (11 atoms, 540 k-points, spin-polarised): 53 s on 16 vCPUs (AMD EPYC)."]}}